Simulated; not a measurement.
{"formula": "AsTeS2", "space_group": "P1", "property": "Seebeck coefficient against doping and temperature", "of": {"carriers": "holes"}, "method": {"name": "Boltzmann equation at a constant relaxation time, on HSE06's bands with spin–orbit coupling, as our own script fitted them to its levels and r²SCAN's", "program": "The DFT code and BoltzTraP2 26.3.1", "known_error": "In our only tests with gaps over 1 eV in r²SCAN, on three oxides and TiCoSb, whose gaps reach 2.2 eV, it fell short of all 14 measured coefficients, typically by a third. Our checks add no k-points between the lines that a note describes, so a value can occasionally be off by several times what they show, above all where many bands cross near an edge, as in a supercell."}, "notes": ["Each mass is that of one parabolic band with as many holes and the same conductivity or Seebeck coefficient.", "While one sign of carrier conducts, the coefficient depends on how the relaxation time changes with energy, and not on its length. The second set of values has scattering in proportion to the density of states, which in doped crystals missed measurements by more, nearly always falling short, and sometimes had the wrong sign.", "The highest power factor is sought among the dopings of 10¹⁷ to 10²¹ per cm³ that give the coefficient the carriers' own sign, and leave the Fermi level within 0.5 eV of the gap.", "Doping only moves the Fermi level in the static crystal's bands, which is crude at 10²¹ per cm³. Phonon drag and polarons are left out, and whether the crystal can be so doped or so heated isn't calculated.", "The remaining notes are on the crystal's structure and ground state.", "Without spin–orbit coupling, a narrow gap in r²SCAN+rVV10 of a compound of Sb, Te, Hg or Tl can be too wide as well as too narrow."], "caution": "Some of these results are doubtful; see the notes after them.", "values": {"net_doping_per_cm3": [1e+18, 1e+19, 1e+20, 1e+21], "seebeck_coefficient_microvolt_per_K": {"300 K": [587, 390, 206, 50], "600 K": [669, 470, 274, 82], "900 K": [699, 502, 304, 104]}, "seebeck_coefficient_with_scattering_by_density_of_states_microvolt_per_K": {"300 K": [491, 298, 140, 47], "600 K": [615, 418, 229, 62], "900 K": [659, 465, 270, 79]}, "seebeck_coefficient_by_axis_microvolt_per_K": {"best conducting": {"300 K": [595, 398, 213, 53], "600 K": [674, 475, 278, 81], "900 K": [699, 503, 304, 100]}, "second": {"300 K": [541, 344, 160, 9], "600 K": [622, 424, 229, 88], "900 K": [680, 484, 290, 156]}, "third": {"300 K": [565, 370, 188, 32], "600 K": [657, 459, 265, 100], "900 K": [716, 519, 323, 122]}}, "conductivity_over_relaxation_time_1e18_per_ohm_m_s": {"300 K": [0.036, 0.36, 3.6, 30], "600 K": [0.032, 0.32, 3.2, 26], "900 K": [0.027, 0.27, 2.7, 22]}, "conductivity_over_relaxation_time_by_axis_1e18_per_ohm_m_s": {"best conducting": {"300 K": [0.09, 0.9, 9.0, 84], "600 K": [0.084, 0.84, 8.4, 72], "900 K": [0.073, 0.73, 7.2, 59]}, "second": {"300 K": [0.013, 0.13, 1.1, 4.0], "600 K": [0.008, 0.079, 0.73, 4.0], "900 K": [0.0058, 0.057, 0.55, 4.1]}, "third": {"300 K": [0.0056, 0.055, 0.52, 2.7], "600 K": [0.0042, 0.042, 0.4, 2.9], "900 K": [0.0036, 0.036, 0.35, 2.8]}}, "undoped_seebeck_coefficient_microvolt_per_K": {"900 K": -313}, "undoped_seebeck_coefficient_with_scattering_by_density_of_states_microvolt_per_K": {"900 K": -634}, "undoped_seebeck_coefficient_by_axis_microvolt_per_K": {"best conducting": {"900 K": -327}, "second": {"900 K": -302}, "third": {"900 K": null}}, "undoped_conductivity_over_relaxation_time_1e18_per_ohm_m_s": {"900 K": 0.0017}, "undoped_conductivity_over_relaxation_time_by_axis_1e18_per_ohm_m_s": {"best conducting": {"900 K": 0.0047}, "second": {"900 K": 0.00037}, "third": {"900 K": 0.00015}}, "undoped_carriers_of_each_sign_per_cm3": {"900 K": 2.1e+16}, "fermi_level_below_the_valence_band_top_eV": {"300 K": [-0.1, -0.04, 0.03, 0.17], "600 K": [-0.27, -0.15, -0.02, 0.16], "900 K": [-0.46, -0.28, -0.1, 0.13]}, "conductivity_mass_in_electron_masses": {"300 K": [0.78, 0.78, 0.79, 0.93], "600 K": [0.87, 0.88, 0.89, 1.1], "900 K": [1.0, 1.0, 1.1, 1.3]}, "seebeck_mass_in_electron_masses": {"300 K": [2.1, 2.1, 2.2, 1.7], "600 K": [1.9, 1.9, 1.9, 1.4], "900 K": [1.7, 1.7, 1.6, 1.3]}, "highest_power_factor_over_relaxation_time_1e10_W_per_m_K2_s": {"300 K": 17, "600 K": 30, "900 K": 34}, "doping_at_that_power_factor_per_cm3": {"300 K": 2e+20, "600 K": 3e+20, "900 K": 4e+20}, "seebeck_coefficient_at_that_power_factor_microvolt_per_K": {"300 K": 143, "600 K": 178, "900 K": 188}, "gap_of_these_bands_eV": 1.45}, "structure": {"cell": {"a": 4.69, "b": 5.939, "c": 8.719, "alpha": 89.66, "beta": 103.19, "gamma": 80.17}, "sites": [["As", "1a", 0, 0, 0], ["As", "1a", 0.5466, 0.5729, 0.9032], ["Te", "1a", 0.1505, 0.0388, 0.4336], ["Te", "1a", 0.3268, 0.5675, 0.4662], ["S", "1a", 0.1591, 0.5255, 0.7042], ["S", "1a", 0.2487, 0.6364, 0.0786], ["S", "1a", 0.58, 0.9339, 0.8266], ["S", "1a", 0.7599, 0.0536, 0.1997]], "relaxed_in": "r²SCAN+rVV10", "starting_structure": "a calculated one from the Alexandria database"}, "ground_state": {"method": "r²SCAN+rVV10", "program": "dft", "energy_above_hull_meV_per_atom": 63, "magnetic_order": "none"}, "notes_on_the_results": {"notes": ["The bands are r²SCAN's, corrected by a fit to HSE06's own levels at 53 k-points. Near the edges the fit misses a point that is left out of it by about 4 meV, on average.", "The bands have a gap of 1.45 eV, against a gap of 1.04 eV in r²SCAN with spin–orbit coupling.", "Within 0.3 eV of their top, the valence bands have maxima at a point near k = (0.4, 0.48, 0.32) (2 valleys, in one spin–orbit branch), at the zone-boundary point k = (0.5, 0.5, 0) (one valley, in one spin–orbit branch, 0.04 eV lower), at a point near k = (0.02, 0.48, −0.4) (one valley, in one spin–orbit branch, 0.04 eV lower) and at the zone-boundary point k = (0.5, 0, −0.5) (one valley, 0.24 eV lower). Here k is in the reciprocal axes of the conventional cell. Valleys with a barrier of under 15 meV between them count as one. Where the coupling parts the spins, a valley that is named for a point may lie beside it. Where two bands cross, the interpolation can make the crossing look like a valley.", "The sums count the calculated bands' states within 1.2 eV of the band edges, with BoltzTraP2's limit on the Fermi function's argument (fd._FD_XMAX) set to 60. For the second set, our script finds the mean squared velocity at each energy in bins of 0.005 meV, on up to eight randomly shifted k-meshes.", "BoltzTraP2 interpolated the bands from 1,252 k-points that symmetry leaves distinct, and misses further points near the edges by about 2 meV. The crystal's lattice planes lie up to 8.5 Å apart, so each k-point near a band edge was put on a line of 12 across the zone, at right angles to those planes. As a check, the sums were repeated with lines of half as many, and with a Fourier series that is smoother from one line to the next, each time with other random shifts. That changes the given tables of Seebeck coefficients and conductivities by 3% or less, with a coefficient's size taken as at least 86 μV/K and at most 500. Any that it changes by over 5%, or doesn't give, is null, as is an axis's coefficient wherever its conductivity is. So is any mass or power factor that rests on one, or itself changes by over 10%, or whose best doping isn't settled.", "The undoped values hang on the gap, and the coefficient above all on the assumption that electrons and holes have the same relaxation time. At 900 K they hold only for a perfect crystal, since a real one's defects can outnumber so few carriers. At 300 and 600 K so few carriers cross the gap that they aren't given.", "The values without an axis are for grains of all orientations side by side. In so low a symmetry the axes are the conductivity's principal ones, which are found anew at each doping and temperature. It can conduct under 5% as well along the second and along the third as it does at best, so the coefficient there is of little use, and a few carriers of the other sign can set it.", "The remaining notes are on the crystal's structure and ground state.", "The crystal's relaxation moved far from the starting structure.", "Started from a learned potential's guess instead, DFT relaxes the crystal into another form, with space group P1 and 29.14 Å³ per atom, which is 13 meV per atom lower, and which the energy above the hull doesn't count."]}, "run_times": {"this_property": ["r²SCAN single point, 2 runs (8 atoms): 9 s (48 k-points) and 33 s (192 k-points) on 4 vCPUs.", "r²SCAN single point with band energies, 3 runs (8 atoms, 48 k-points): from 29 s (bands at 66 k-points) to 62 s (bands at 173 k-points) on 4 vCPUs, summing to 2.3 min.", "r²SCAN+SOC single point with band energies, 8 runs (8 atoms, 48 k-points): from 15 s (bands at 10 k-points) to 48 s (bands at 132 k-points) on 16 vCPUs (AMD EPYC), summing to 3.8 min.", "Gaussian-process model of a hybrid's correction to the bands, 3 runs: 3 s each on 4 vCPUs (Intel Xeon), summing to 9 s.", "HSE06+SOC single point with band energies, 2 runs (8 atoms, 18 k-points, light settings): 1.9 min (bands at 24 k-points) and 2.0 min (bands at 19 k-points) on 16 vCPUs (AMD EPYC).", "r²SCAN+SOC single point with band energies, 5 runs (8 atoms, 48 k-points): from 83 s (bands at 143 k-points) to 8.0 min (bands at 144 k-points) on 16 vCPUs (Intel Xeon), summing to 20 min.", "BoltzTraP2, band interpolation and Boltzmann transport, 3 runs (8 atoms, 12 bands): from 31 s (838 irreducible k-points) to 36 s (1,252 irreducible k-points) on 4 vCPUs (AMD EPYC), summing to 1.7 min.", "BoltzTraP2, band interpolation and search for valleys (8 atoms, 12 bands, 540 irreducible k-points): 9 s on 4 vCPUs (AMD EPYC).", "Together these used 7.7 vCPU-hours."]}}